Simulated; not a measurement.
{"formula": "La3Ni4Al4", "space_group": "I-43m", "property": "magnetic ground state among collinear orders", "method": {"name": "r²SCAN", "program": "dft", "known_error": "On metals of V to Ni other than oxides and halides in our tests, it told rightly whether a magnet has a net moment or is an antiferromagnet in 82 of 96, made strong magnets' net moments 14% too large on average, and gave moments to 13 of 22 that have no magnetic order. Its competing phases and elements may have used any of our builds. Put on one zero, their energies agreed within 0.13 meV per atom in nine of ten, but about one magnetic run in fifty ended in another state."}, "notes": ["The moments are spins alone, and a site's is that within a sphere whose radius is about 0.4 of its atom's shortest bond.", "The polarisation is averaged over about 0.1 eV.", "Moments that are too large can reverse the polarisation's sign, as they do in iron.", "In our tests r²SCAN made most magnetic metals' net moments too large, a few by over half. A weak moment can be several times too large, and even a large one may not be real."], "caution": "Some of these results are doubtful; see the notes after them.", "values": {"magnetic_order": "ferromagnetic", "kind_of_order_is_decided_in_this_method": true, "net_moment_μB_per_formula_unit": 1.26, "magnetisation_T": 0.07, "site_moments_μB": {"La": 0.06, "Ni": 0.25}, "spin_polarisation_at_fermi_level_percent": 71, "list_of_orders": [{"order": "parallel spins", "energy_meV_per_magnetic_atom": 0}, {"order": "spins opposed in half of the Ni–Ni pairs at 4.65 Å", "energy_meV_per_magnetic_atom": 7.7}, {"order": "no moments", "energy_meV_per_magnetic_atom": 8.3}]}, "structure": {"cell": {"a": 7.507}, "sites": [["La", "6b", 0, 0.5, 0.5], ["Ni", "8c", 0.1205, 0.1205, 0.1205], ["Al", "8c", 0.3036, 0.3036, 0.3036]], "relaxed_in": "r²SCAN", "starting_structure": "a calculated one from the Alexandria database"}, "ground_state": {"method": "r²SCAN", "program": "dft", "energy_above_hull_meV_per_atom": 72}, "notes_on_the_results": {"notes": ["By their coarse meshes of k-points, the list's energies can be several meV off.", "DFT often gives a metal weak moments that the real one lacks, so this one's may not be real.", "This is the lowest state found from seven collinear starts. The list's distances and energies, per Ni, are from rougher runs with fewer k-points, on the structure relaxed from parallel spins. With the full k-points, and relaxed only where that promised a gain, the best other state lies 9.8 meV per Ni higher."]}}